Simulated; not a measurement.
{"molecule": "Se(OH)2", "what": "The cross section and rate for the ionisation of dihydroxoselenium by electrons, with its polarisability, in the gas", "formula": "H2O2Se", "ligands": {"OH": "hydroxo"}, "about": "Each species is calculated as one molecule in vacuum, in its lowest form found. Molecules are chosen to fill series, and some have never been made.", "series": ["The ions of M(OH)2, in the gas", "The ions of Se(OH)X, in the gas", "The ions of SeX2, in the gas", "The ions of SeOₙ(OH)2, in the gas", "The ions of Se(NMe2)₂₋ₙ(OH)ₙ, in the gas", "The ions of Se(NEtMe)₂₋ₙ(OH)ₙ, in the gas", "The ions of Se(OH)₂₋ₙ(OMe)ₙ, in the gas", "The ions of Se(OH)₂₋ₙ(OEt)ₙ, in the gas", "The ions of Se(OH)₂₋ₙ(OiPr)ₙ, in the gas"], "method": {"structure": "The lowest form found of the neutral, a singlet, from starts that the learned potential OrbMol-v2 proposed. It was relaxed in ωB97X-D3(BJ), in PySCF.", "cross_section": "The binary-encounter-Bethe (BEB) model of Kim and Rudd (Phys. Rev. A 50, 3954), a formula with no fitted constant, on the binding and kinetic energies of Hartree–Fock orbitals from PySCF 2.15.1. Those are in def2-TZVP. The level with the largest share (95%) of the orbital that ωB97X-D3(BJ)'s ion lacks is moved to ωB97M-V's vertical ionisation energy, as is any that lies above that, and the others keep Hartree–Fock's energies, which are often too deep. The rates depend strongly on those levels, so they're rougher than the peak. It's the total over all the ions that a collision gives, but leaves out excitation followed by autoionisation. Orbitals of like energies are listed together. Atoms beyond Ne have that basis uncontracted, and SBKJC core potentials, after Huo and Kim (Chem. Phys. Lett. 319, 576). Ionisation from those cores is left out.", "on_G₀W₀'s_levels": "The same sum, on ωB97X-D3(BJ)'s orbitals in that basis, with their binding energies from PySCF's G₀W₀ (density-fitted, by analytic continuation), and with no level moved. Each estimates a band of the photoelectron spectrum, without spin–orbit coupling, though beyond about 20 eV a real band often breaks up into satellites. Levels that DFT puts deeper than 40 eV only keep DFT's energies, and are marked so. A level's make-up is Löwdin's, in the free atoms' orbitals.", "dipole_and_polarisability": "ωB97M-V without its VV10 term, in PySCF, with all electrons in x2c-TZVPPall and diffuse functions. The polarisability is the electronic part alone, from the dipole in small static fields."}, "checks_against_measurements": ["On 13 measured peak cross sections of main-group molecules (etchants, CO2 and halides of Si, Ga, Ge and Sn), BEB on Hartree–Fock's levels is off by a mean of 1.54 Å² (20.6%), and it misses the limits that were set beforehand (20% in values, 50% in their differences, and 85% of those with the right sign). Its mean signed error is -9.8%, and its largest is 3.71 Å². Its differences between related molecules are 38% off, and 10 of the 11 that are clearly not zero have the right sign. On those 13, BEB on G₀W₀'s levels is off by 22.7%, and misses the limits too. On 7 more (alcohols, oxides of nitrogen and C2H2), which are too few to judge, the two are off by 12.5% and 20.6%, or 16.1% and 19.5% with a rough value for SiMe4.", "The rates, and the cross sections away from the peak, aren't checked.", "On 240 measured photoelectron bands up to 20 eV, of 50 small closed-shell molecules with no metal (matched in order), G₀W₀ is off by a mean of 0.24 eV (1.6%) and at most 1.0 eV, which passes the limit of 3% that was set beforehand. On 58 measured first bands of closed shells, many with heavy atoms, G₀W₀ is off by a mean of 0.15 eV (1.3%) and at most 0.5 eV, which passes the limit of 3% that was set beforehand. Radicals' aren't checked.", "On 16 measured polarisabilities (of hydrides, halides, three metallocenes and OsO4), ωB97M-V is off by a mean of 0.31 Å³ (3.6%), which passes the limit of 6% that was set beforehand, as do its trends. It had no case like this one, so this counts as unchecked."], "vertical_ionisation_energy_eV": {"ωB97M-V": 9.18, "PBE0-D3(BJ)": 9.1, "r²SCAN-D4": 9.0, "B2GP-PLYP-D3(BJ)": 9.14, "CCSD(T)": 9.21}, "Hartree–Fock_orbitals_[binding_eV,kinetic_eV,electrons]": [[9.4, 24.0, 2, "moved to the ionisation energy"], [13.2, 49.1, 2], [13.8, 64.0, 2], [16.0, 50.7, 4], [17.7, 53.0, 2], [19.4, 47.5, 2], [24.6, 29.5, 2], [36.6, 72.9, 2], [37.6, 64.6, 2], [560.4, 794.5, 4]], "BEB_cross_section_Å²": {"10 eV": 0.157, "12 eV": 0.548, "15 eV": 1.19, "20 eV": 2.53, "30 eV": 4.71, "50 eV": 6.62, "70 eV": 7.15, "100 eV": 7.08, "200 eV": 5.8, "500 eV": 3.49, "1000 eV": 2.14}, "its_peak": {"eV": 80, "Å²": 7.19}, "BEB_rate_coefficient_for_Maxwellian_electrons_m³_per_s": {"kT = 2 eV": {"value": 2.5e-16, "with_the_methods'_highest_and_lowest_ionisation_energies": [2.5e-16, 2.9e-16]}, "kT = 3 eV": {"value": 1.7e-15, "with_the_methods'_highest_and_lowest_ionisation_energies": [1.7e-15, 1.9e-15]}, "kT = 5 eV": {"value": 1e-14, "with_the_methods'_highest_and_lowest_ionisation_energies": [9.9e-15, 1e-14]}, "kT = 10 eV": {"value": 4.9e-14, "with_the_methods'_highest_and_lowest_ionisation_energies": [4.9e-14, 5e-14]}}, "on_G₀W₀'s_levels": {"G₀W₀_levels_[binding_eV,kinetic_eV,electrons,make-up]": [[9.2, 26.5, 2, "85% Se 4p"], [12.1, 65.0, 2, "99% O 2p"], [12.2, 55.7, 2, "80% O 2p"], [14.3, 49.1, 2, "74% O 2p"], [14.7, 51.2, 2, "73% O 2p, 20% Se 4p"], [16.2, 50.9, 2, "59% O 2p"], [18.0, 47.9, 2, "68% O 2p"], [22.4, 31.3, 2, "57% Se 4s, 30% O 2p"], [31.5, 73.4, 2, "75% O 2s"], [32.3, 62.7, 2, "65% O 2s"], [523.8, 793.9, 4, "100% O 1s", "DFT's"]], "BEB_cross_section_Å²": {"10 eV": 0.149, "12 eV": 0.52, "15 eV": 1.36, "20 eV": 3.02, "30 eV": 5.42, "50 eV": 7.51, "70 eV": 8.04, "100 eV": 7.93, "200 eV": 6.45, "500 eV": 3.87, "1000 eV": 2.36}, "its_peak": {"eV": 78, "Å²": 8.07}, "BEB_rate_coefficient_for_Maxwellian_electrons_m³_per_s": {"kT = 2 eV": 2.7e-16, "kT = 3 eV": 1.9e-15, "kT = 5 eV": 1.1e-14, "kT = 10 eV": 5.6e-14}, "agreement": "Its first level, at 9.18 eV, is within 1% of ωB97M-V's vertical ionisation energy. Its peak is 12% above that on Hartree–Fock's levels, and its rate at kT = 3 eV is 12% above theirs."}, "in_ωB97M-V": {"dipole_moment_D": 0.15, "mean_polarisability_Å³": 5.72}, "atoms_in_ωB97X-D3(BJ)_Å": "Se 0.000 0.000 0.000; O 1.461 -0.587 0.832; H 1.244 -1.424 1.258; O -0.855 0.771 1.359; H -0.490 1.655 1.477", "run_times": ["ωB97X-D3(BJ) relaxations of a neutral species, with its vibrations, and its single points in four functionals and with spin–orbit coupling, and its ions at that structure, its Hartree–Fock orbitals and its dipole in small fields, in PySCF (5 atoms): 140 s on 4 vCPUs (AMD EPYC).", "ωB97X-D3(BJ) single points of a neutral and its cation, with the neutral's Hartree–Fock orbitals and G0W0 levels, in PySCF (5 atoms): 23 s on 4 vCPUs (AMD EPYC)."]}